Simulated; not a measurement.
{"formula": "Zn8Ga6Al", "space_group": "R-3", "property": "electric field gradients and quadrupole couplings", "method": {"name": "r²SCAN", "program": "dft", "known_error": "In our tests on 74 crystals, 83 quadrupole couplings of various elements lay typically 10% from the measured ones, and within 25% four times in five, though small ones can be far off."}, "notes": ["The gradients are for atoms at rest. Vzz is the tensor's principal value of largest size. A coupling is the size of eQVzz/h, for the isotope's tabulated quadrupole moment Q (Stone, IAEA, INDC(NDS)-0833, 2021). A site's number counts its element's sites in the structure's order."], "caution": "Some of these results are doubtful; see the notes after them.", "values": {"sites": {"Zn1": {"Vzz_1e21_V_per_m2": -1.55, "asymmetry": 0.0, "isotope": "67Zn", "quadrupole_coupling_size_MHz": 4.57, "highest_NQR_line_MHz": 1.37}, "Zn2": {"Vzz_1e21_V_per_m2": 3.28, "asymmetry": 0.77, "isotope": "67Zn", "quadrupole_coupling_size_MHz": 9.67, "highest_NQR_line_MHz": 2.66}, "Ga": {"Vzz_1e21_V_per_m2": -5.05, "asymmetry": 0.11, "isotope": "69Ga", "quadrupole_coupling_size_MHz": 20.9, "highest_NQR_line_MHz": 10.5}, "Al": {"Vzz_1e21_V_per_m2": 1.36, "asymmetry": 0.0, "Vzz_axis": "along c (towards a neighbouring Zn)", "isotope": "27Al", "quadrupole_coupling_size_MHz": 4.81, "highest_NQR_line_MHz": 1.44}}}, "structure": {"cell": {"a": 8.493, "c": 12.116}, "sites": [["Zn", "6c", 0, 0, 0.2193], ["Zn", "18f", 0.0366, 0.4222, 0.5758], ["Ga", "18f", 0.0452, 0.2141, 0.411], ["Al", "3a", 0, 0, 0]], "relaxed_in": "r²SCAN", "starting_structure": "a calculated one from the Alexandria database"}, "ground_state": {"method": "r²SCAN", "program": "dft", "energy_above_hull_meV_per_atom": 130, "magnetic_order": "none"}, "notes_on_the_results": {"notes": ["By Löwdin's projections, Al's p orbital along the axis of Vzz holds 1.03 electrons, and the two across it 1.12 each on average. These counts move charge from anions to cations, so they compare only between sites with like neighbours, and to about 0.03 electron. In our tests an imbalance of under 0.2 electron followed the gradient poorly.", "At Zn1, Zn2 and Ga, a coarser mesh of k-points may change the gradient by up to a quarter, or by 0.04 × 10²¹ V/m² where it is small.", "The remaining notes are on the crystal's structure and ground state.", "Started from a learned potential's guess instead, DFT relaxes the crystal into another form, with space group R-3m and 16.62 Å³ per atom, which is 36 meV per atom lower, and which the energy above the hull doesn't count."]}, "run_times": {"this_property": ["r²SCAN single point with electric field gradients, 2 runs (15 atoms): 8 s (400 k-points) and 15 s (864 k-points) on 16 vCPUs (AMD EPYC).", "r²SCAN single point (15 atoms, 400 k-points): 29 s on 16 vCPUs (Intel Xeon).", "Together these used 14 vCPU-minutes."]}}